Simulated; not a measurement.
{"formula": "SrH2", "space_group": "Pnma", "property": "relaxed structure and ground state", "method": {"name": "optB88-vdW", "program": "VASP 6.6.1", "in_general": "The crystal is relaxed with density functional theory in VASP, a plane-wave PAW code, using optB88-vdW, a nonlocal van der Waals functional, with spin. DFT starts from a learned potential's guess (PET-MAD or PET-OMat) where that lies near the starting structure, and from the starting structure too where the guess goes far. A few collinear magnetic orders are tried wherever a moment survives, and the relaxation keeps the starting symmetry unless such an order lowers it. All this is at 0 K, for perfectly ordered crystals, without zero-point energy, spin–orbit coupling or a Hubbard U. VASP gives the energies, forces and stresses, and our own optimiser moves the atoms and the cell, with the stress corrected for the finite cutoff."}, "structure": {"cell": {"a": 6.315, "b": 3.824, "c": 7.285}, "sites": [["Sr", "4c", 0.2399, 0.25, 0.112], ["H", "4c", 0.3549, 0.25, 0.4279], ["H", "4c", 0.4728, 0.25, 0.8227]], "relaxed_in": "optB88-vdW", "starting_structure": "a measured one, of the deuterated compound, from the Crystallography Open Database", "before_relaxation": {"space_group": "Pnma", "cell": {"a": 6.361, "b": 3.857, "c": 7.303}, "sites": [["Sr", "4c", 0.2393, 0.25, 0.1105], ["H", "4c", 0.37, 0.25, 0.42], ["H", "4c", 0.45, 0.25, 0.83]]}}, "values": {"volume_Å3_per_atom": 14.66, "density_g_per_cm3": 3.38, "formation_energy_eV_per_atom": -0.68, "band_gap_eV": 3.32, "least_direct_gap_eV": 4.02, "magnetic_order": "none"}, "measured": ["Measured at 293 K: a = 6.361 Å, b = 3.857 Å and c = 7.303 Å (European Journal of Solid State and Inorganic Chemistry 33, 453, 1996; COD 4030810). That crystal had deuterium in place of hydrogen. The relaxed volume is 1.8% smaller. In the measured cell, the relaxed fractional coordinates put every atom but H within 0.02 Å of its measured place, and every H within 0.16 Å."], "notes_on_the_results": {"notes": ["Relaxed SrH₂: space group Pnma, 12 atoms in the primitive cell, 14.66 Å³ per atom, 3.38 g/cm³", "Neighbours: Sr has 9 H at 2.41 to 2.80 Å. H1 has 4 Sr (3 at 2.41 and 1 at 2.45 Å). H2 has 5 Sr (1 at 2.57, 2 at 2.68 and 2 at 2.80 Å). The shortest Sr–Sr distance is 3.74 Å.", "DFT ends in this structure both from the starting structure and from a learned potential's guess.", "Formation energy: −0.680 eV per atom, from fcc Sr (space group Fm-3m) and H₂ molecules.", "Magnetism: no moments survive from a start with parallel spins.", "Band gap (optB88-vdW): 3.32 eV, indirect, from Γ to a point near k = (0.46, 0.36, 0). The least direct gap is 4.02 eV, at a point near k = (0, 0, 0.28). Here k is in the reciprocal axes of the conventional cell."]}, "run_times": {"this_calculation": ["VASP, optB88-vdW single point, 3 runs (12 atoms): from 38 s (45 k-points, spin-polarised, light settings) to 49 s (108 k-points) on 16 vCPUs, summing to 2.1 min.", "The learned potential PET-OMat, finite-difference Hessian to precondition DFT's relaxation, 2 runs (12 atoms): 8 s each on 4 vCPUs (Intel Xeon).", "VASP, optB88-vdW relaxation, 2 runs (12 atoms): 94 s (45 k-points, 3 steps) and 1.7 min (24 k-points, 4 steps) on 16 vCPUs (AMD EPYC).", "VASP, optB88-vdW single point with band energies (12 atoms, 54 k-points, bands at 119 k-points): 79 s on 16 vCPUs (AMD EPYC).", "Together these used 1.8 vCPU-hours."]}}